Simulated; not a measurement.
{"formula": "V5Ge3B", "space_group": "P6_3/mcm", "property": "vacancy", "of": {"defect": "V vacancy", "site": ["V", "4d", "1/3", "2/3", 0], "charge": 0}, "method": {"name": "r²SCAN supercell, relaxed in a fixed cell", "program": "dft", "known_error": "In 25 pure metals the vacancy's energy was 0.3 eV from the measured one on average and up to 1.1 eV off; no alloy or metallic compound was checked, and of magnetic compounds only two oxides, whose O vacancies were 0.3 and 0.9 eV too high."}, "notes": ["It is in an antiferromagnetic supercell of 108 atoms that repeats every 12.2 Å.", "In the compound the chemical potential of V is at most its element's, and wherever it is lower, the vacancy costs less by as much.", "An element's sites are numbered in the order in which the structure lists them."], "caution": "The crystal's structure or ground state is in some doubt; see the notes after the results.", "structure": {"cell": {"a": 7.344, "c": 4.902}, "sites": [["V", "4d", "1/3", "2/3", 0], ["V", "6g", 0.2416, 0, 0.25], ["Ge", "6g", 0.5997, 0, 0.25], ["B", "2b", 0, 0, 0]], "relaxed_in": "r²SCAN", "starting_structure": "a calculated one from the Materials Project"}, "values": {"formation_energy_with_its_atom_put_in_its_element_eV": 1.48, "the_same_with_no_atom_moved_eV": 1.78, "element_as": "bcc V (space group Im-3m)", "change_of_net_moment_muB": 1.0}, "ground_state": {"method": "r²SCAN", "program": "dft", "energy_above_hull_meV_per_atom": 9, "magnetic_order": "antiferromagnetic"}, "notes_on_the_results": {"notes": ["Of the sites that DFT relaxed, the cheapest is V1.", "Relaxing moves the nearest atoms: 2 V by 0.03 Å inwards; 6 Ge by 0.10 Å inwards.", "A learned potential (PET-OMat) gave DFT its first guesses, and found no other low minimum by pushing the atoms around this vacancy. Also relaxed: V2, 0.69 eV higher (its largest move is B's 0.28 Å and its shortest new contact is B–B at 1.98 Å). That comparison is only on the relaxation's coarser k-points.", "The remaining notes are on the crystal's structure and ground state.", "DFT often gives a metal weak moments that the real one lacks, so this one's may not be real."]}, "run_times": {"this_property": ["The learned potential PET-OMat, relaxations of a supercell with a vacancy (107 atoms, 2 defect positions): 98 s on 16 vCPUs (AMD EPYC).", "r²SCAN relaxation in a fixed cell, 3 runs (16 k-points, spin-polarised): from 2.6 min (108 atoms, 4 steps) to 9.5 min (107 atoms, 6 steps) on 16 vCPUs, summing to 16 min.", "r²SCAN single point, 4 runs (spin-polarised): from 52 s (18 atoms, 750 k-points) to 14 min (107 atoms, 5×5×5 k-mesh) on 16 vCPUs (AMD EPYC), summing to 22 min.", "r²SCAN single point (18 atoms, 96 k-points, spin-polarised): 43 s on 4 vCPUs (AMD EPYC).", "Together these used 11 vCPU-hours.", "Its runs, timed or not, include those on the perfect crystal, but not any shared ones behind its element's energy."]}}